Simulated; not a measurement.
{"formula": "Li3Mg2NpO6", "space_group": "C2/m", "property": "effective masses", "method": {"name": "r²SCAN without spin–orbit coupling or phonons, as the bare bands' conductivity masses, averaged over each edge's carriers at 300 K", "program": "The DFT code and BoltzTraP2 26.3.1"}, "notes": ["A carrier's mass is the harmonic mean over directions.", "The distance to the next band is the least at one k-point, among the states within 0.1 eV of the edge.", "A density-of-states mass is that of one band with both spins which would hold as many carriers.", "The moments are held in their order, which a real crystal may have lost at 300 K. Another order, even of nearly the same energy, can halve or double a heavy mass.", "Values are capped at 50 mₑ. A heavier mass is only rough, and the interpolation's noise can make it far too light.", "In reality an actinide's 5f bands are much changed by spin–orbit coupling and by correlation, which are left out, so the figures for any edge that is made of them are only a rough guide.", "Coordinates of k are in the reciprocal axes of the conventional cell.", "The remaining notes are on the crystal's structure and ground state.", "A partly filled 5f shell has several states in r²SCAN, and a calculation can end in one that is up to 0.1 eV per atom above the lowest, with another gap and another ranking of the magnetic orders.", "The ground state's moments on neptunium are the spins alone, without the orbital moments that spin–orbit coupling brings. The real moments on neptunium, and their order, may be quite different, or they may vanish.", "r²SCAN puts the filled 5f levels of neptunium too high and the empty ones too low, so the real gap may be much wider than r²SCAN's, as it was by 1.5 to 2 eV in our tests of three dioxides.", "r²SCAN can choose the wrong magnetic order, or give one to a crystal that really has none."], "caution": "Some of these results are doubtful; see the notes after them.", "structure": {"cell": {"a": 5.293, "b": 9.464, "c": 5.139, "beta": 106.81}, "sites": [["Li", "2a", 0, 0, 0], ["Li", "4g", 0, 0.3008, 0], ["Mg", "4h", 0, 0.1699, 0.5], ["Np", "2d", 0, 0.5, 0.5], ["O", "4i", 0.2304, 0, 0.7206], ["O", "8j", 0.2415, 0.3308, 0.7365]], "relaxed_in": "r²SCAN", "starting_structure": "a calculated one from the Alexandria database"}, "values": {"electron_mass_mₑ": 9.0, "electron_masses_by_direction_mₑ": {"at 3° from a": 5.6, "along b": 7.0, "at 3° from the normal to the ab plane": "over 50"}, "electron_density_of_states_mass_mₑ": 7.1, "effective_density_of_conduction_states_at_300_K_per_cm3": 4.8e+20, "conduction_bottom_at": "Γ", "distance_to_the_next_conduction_band_of_its_spin_eV": 0.06, "distance_to_the_conduction_bottom_of_the_other_spin_eV": 0.48, "hole_mass_mₑ": "over 50", "hole_masses_by_direction_mₑ": {"along b": "over 50", "at 3° from [101]": "over 50", "along [10−1]": "over 50"}, "hole_density_of_states_mass_mₑ": 24, "effective_density_of_valence_states_at_300_K_per_cm3": 2.9e+21, "valence_top_at": "near k = (0.13, 0, 0.25)", "distance_to_the_next_valence_band_of_its_spin_eV": 0.5, "distance_to_the_valence_top_of_the_other_spin_eV": 1.89}, "ground_state": {"method": "r²SCAN", "program": "dft", "energy_above_hull_meV_per_atom": 67, "magnetic_order": "ferromagnetic", "kind_of_order_is_decided_in_this_method": false}, "notes_on_the_results": {"notes": ["The conduction band comes within 0.02 eV of its bottom at a point near k = (0, 0, 0.25) too.", "Electrons, whose edge lies at Γ: 5.62 mₑ at 3° from a, 6.95 along b and 82 at 3° from the normal to the ab plane, with a harmonic mean of 8.98. Their band comes within 0.02 eV of that edge at a point near k = (0, 0, 0.25), where the gap counts as direct. Their density-of-states mass, that of one band with both spins which would hold as many carriers as all their valleys do, is 7.14 mₑ. At the edge's own wavevector, the next band of its spin lies 0.23 eV higher. Among the states within 0.1 eV of the edge, that vertical distance falls to about 0.06 eV. The other spin's edge lies about 0.48 eV higher.", "The valence band comes within 0.02 eV of its top at a point near k = (0, 0, 0.25) too.", "Holes, whose edge lies at a point near k = (0.13, 0, 0.25): 52 mₑ along b, 61 at 3° from [101] and 150 along [10−1], with a harmonic mean of 72. Their band comes within 0.02 eV of that edge at a point near k = (0, 0, 0.25), where the gap counts as direct. Their density-of-states mass, that of one band with both spins which would hold as many carriers as all their valleys do, is 23.7 mₑ. At the edge's own wavevector, the next band of its spin lies 0.59 eV lower. Among the states within 0.1 eV of the edge, that vertical distance falls to about 0.50 eV. The other spin's edge lies about 1.89 eV lower.", "HSE06 puts the valence top at Γ, so the holes' masses may differ from these.", "The gap of these bands, 1.11 eV, is well under HSE06's, 3.17, so their edges may be other states than the real ones, or have other shapes.", "The remaining notes are on the crystal's structure and ground state.", "The magnetic order is undecided, since the lowest states are too close to rank with confidence.", "The gap depends on the order: in r²SCAN and on the same k-points, another state, with opposed spins and no net moment, has a gap that is 0.06 eV wider."], "on_the_method": {"known_error": "We have no test on magnets or on bands as narrow as its electrons' and holes', whose masses depend strongly on the functional, and whose real carriers often hop as small polarons."}}, "run_times": {"this_property": ["r²SCAN single point with band energies, 5 runs (12 atoms, 288 k-points, spin-polarised): from 46 s (bands at 2 k-points) to 74 s (bands at 150 k-points) on 16 vCPUs (Intel Xeon), summing to 5.1 min.", "BoltzTraP2, band interpolation and Boltzmann transport (12 atoms, 4 bands, 230 irreducible k-points): 5 s on 4 vCPUs (Intel Xeon).", "Together these used 82 vCPU-minutes."]}}